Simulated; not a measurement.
{"material": "Rh₃Se₈ on InP(001)", "family": "metallic compounds on III–V and II–VI semiconductors", "design": {"semiconductor": "InP", "face": "(001)", "contact": "Rh3Se8"}, "method": "Our DFT code. The contact is strained by up to 7% to fit the semiconductor's face, in up to eight orientations. For each, the learned potential PET-MAD searches where the two crystals end and how their outer atoms lie. Cells are ranked by its interface energy plus its energy for straining 1 nm of the contact. The lowest four, of those within 0.4 J/m² of the lowest, are relaxed in r²SCAN with PAW at 480 eV. Each alternates semiconductor and contact, with no vacuum and two interfaces, which are searched separately. Unless the face is polar, its barrier is the mean of the two. The electrostatic potential in the semiconductor's middle places the bulk's HSE06 band edges against r²SCAN's Fermi level, and the result is the mean over the cells. A cell's k-mesh is shifted to leave out the zone's centre and its other high-symmetry points, so that r²SCAN's narrow gap holds the Fermi level back less. VASP supplied the edges' small steps from the k-mesh to the true extrema, and the valence edge's rise by spin–orbit coupling.", "check_against_measurements": {"summary": "This method failed its comparison with measurements on such contacts. Against 47 published barriers of cleanly laid contacts on III–V crystals, nearly all pure metals and two on an antimony-covered face, it was 0.30 eV off (root mean square), and 0.19 eV too low on average. The difference between two contacts on one crystal was 0.22 eV off, which is worse than the 0.17 eV of predicting none, though the difference between two semiconductors under one metal did beat that. These compounds, the ordered alloys and interface energies are unchecked. So these values are this method's, and aren't known to be a real contact's.", "properties": {}}, "no_result": "1 of its 1 searches gave no sound cell, as atoms overlapped or sank too deep into the semiconductor, or their runs were lost.", "run_times": ["structure search with the learned potential PET-MAD (129 atoms): 755 s on 16 vCPUs (AMD EPYC)."]}